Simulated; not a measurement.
{"material": "amorphous SiO₂/largely crystalline HfO₂ with an oxide layer of 50% B and 50% La", "family": "dipole layers between amorphous silica and largely crystalline hafnia", "design": {"dopant": "B", "codopant": "La", "share": 50}, "added_cations_1e14_per_cm2": {"B": 3.63, "La": 3.63}, "method": "Learned potentials made this structure. NEP89 quenched the two films, and PET-MAD relaxed them, and then, with every mass set to 25 u, melted the middle of the stack at 5000 K, held it at 3200 K for 4.5 ps, cooled it to 1400 K in 9 ps and then to 100 K, and relaxed it. r²SCAN at 500 eV (PAW, Γ point, dipole correction) then relaxed it for up to 12 steps, towards 0.12 eV/Å. Atoms tagged 0 stayed where the potentials put them, and those tagged 2 moved as one body. The undoped stacks' and crystalline oxides' values were calculated beforehand in the DFT code, with the same PAW files. A threshold shift is the vacuum step of a blank, which is the same stack with a layer of HfO₂, less this stack's.", "check_against_measurements": "This method missed its check: for six elements, differences between mean shifts were 0.32 V off, where 0.25 was allowed and predicting no change gives 0.44. That supports a large change's direction, and not its size. The other quantities are unchecked.", "limits": "There is no silicon channel, gate metal or fixed charge, and the layer was put at the interface by hand. The potentials have no explicit long-range electrostatics. PET-MAD's energies favour large dipoles more than r²SCAN's do, so it probably exaggerates differences between layers. The slab's free faces can set its gap. The melt's height is fixed by an assumed volume for each oxide, which the added thickness mostly repeats.", "note": "This is one small glass. Its step scatters from glass to glass by 0.6 to 1.2 V, depending on the layer, so only the mean of many is a prediction. A state's shares are as the DFT code divides it among the atoms, and another division would give other shares.", "zero_of_the_shifts": "The blank only adds HfO₂ to HfO₂, which should shift nothing, yet its vacuum step lies 0.26 ± 0.05 V from that of the stack with no layer, for an unknown cause. So the zero of these shifts is unsure by about that much, and those from the blank were mostly more negative than the measured ones.", "threshold_shift_of_all_cells_V": {"mean": -0.439, "standard_error": 0.071, "cells": 127, "mean_from_the_stack_with_no_layer": -0.179}, "r2SCAN": {"vacuum_step_hafnia_less_silica_eV": -0.602, "slab_gap_eV": 4.373, "highest_filled_state_shares": {"Si": 0.0, "O": 0.94, "Hf": 0.04, "B": 0.0, "La": 0.02}, "lowest_empty_state_shares": {"Si": 0.0, "O": 0.41, "Hf": 0.59, "B": 0.0, "La": 0.01}, "threshold_shift_V": -0.019, "largest_force_left_eV_per_angstrom": 0.06, "dopants": {"B": {"effective_coordination_number": 2.73, "oxygen_bond_angstrom": 1.342, "share_of_its_oxygens_on_Si": 0.45, "share_of_its_oxygens_on_Hf": 0.55}, "La": {"effective_coordination_number": 6.26, "oxygen_bond_angstrom": 2.456, "share_of_its_oxygens_on_Si": 0.26, "share_of_its_oxygens_on_Hf": 0.87}}, "Si_O_Si_bridges": 42, "oxygens_on_one_Si": 13, "O_O_bonds": 0}, "structure_from_the_learned_potentials": {"cell_angstrom": [10.5, 10.5, 29.0], "elements": "Si O O Si Si O O O O Si O O O Si O Si O Si O O O O Si O Si Si Si Si O O Si O O O Si Si Si Si O O O O Si O O O Si O O O O O O O O Si O O O O O O O O O Si O Si O Si O Si O O O Hf O O Hf O Hf Hf Hf O O Hf Hf O Hf O O O Hf O Hf O O O O O Hf Hf O O Hf O Hf O O O O O O Hf Hf O O Hf O O O O O Hf O Hf O O O Hf O Hf O O O Hf Hf O O Hf O O O O B O O O O B La O B La O B O O La O La O O O", "tags": "01111010111010101101110001110011001101001000010100111111110111100010000121221121212121122221121111212221221111211112212212112222221221121211212111111111111111111111", "positions_angstrom": [[6.169, 8.598, 8.405], [2.089, 0.838, 14.019], [9.627, 3.054, 9.868], [9.486, 0.581, 11.416], [6.282, 3.16, 14.725], [3.147, 6.063, 6.646], [1.416, 7.419, 11.348], [7.966, 6.501, 5.903], [5.508, 7.999, 9.778], [8.191, 8.299, 12.068], [1.78, 10.494, 16.436], [3.481, 0.656, 8.066], [6.027, 1.572, 15.069], [1.668, 5.991, 7.336], [6.571, 8.404, 12.14], [1.436, 3.488, 6.037], [0.559, 0.794, 11.734], [2.042, 4.332, 13.337], [7.749, 8.847, 8.597], [7.939, 3.148, 14.73], [4.934, 1.29, 10.076], [2.826, 10.328, 11.882], [9.06, 3.06, 6.383], [9.16, 4.525, 7.027], [2.323, 1.757, 8.254], [8.796, 3.32, 11.293], [6.015, 4.362, 11.73], [1.385, 7.825, 9.797], [2.502, 4.258, 5.024], [5.231, 5.897, 5.246], [8.971, 7.973, 9.228], [7.304, 3.801, 10.928], [0.892, 1.212, 8.775], [1.892, 6.64, 8.816], [5.49, 7.482, 11.336], [1.572, 1.272, 15.487], [6.396, 6.218, 6.39], [1.867, 1.402, 12.516], [6.425, 4.864, 7.327], [9.197, 1.808, 7.416], [8.877, 7.592, 13.366], [5.918, 7.503, 7.246], [6.14, 3.351, 6.75], [2.119, 2.193, 6.701], [5.834, 2.175, 7.82], [2.926, 2.843, 9.297], [3.899, 4.96, 5.674], [3.113, 2.211, 11.841], [10.445, 3.09, 5.442], [4.702, 3.563, 6.001], [2.541, 9.046, 9.73], [1.162, 2.972, 12.973], [9.352, 4.296, 12.433], [8.706, 1.85, 12.05], [5.987, 5.97, 11.613], [3.956, 2.541, 10.526], [4.777, 3.865, 10.829], [9.189, 0.546, 9.811], [7.493, 2.953, 5.868], [6.972, 10.237, 17.16], [8.557, 7.484, 10.715], [0.002, 8.554, 9.376], [5.906, 3.805, 13.261], [9.209, 6.753, 8.234], [0.376, 6.528, 6.416], [5.028, 0.92, 8.484], [8.888, 9.75, 12.04], [9.854, 1.72, 8.899], [5.696, 10.062, 7.984], [9.309, 6.097, 6.786], [1.32, 4.409, 7.397], [2.564, 6.994, 12.474], [7.35, 10.104, 22.158], [0.858, 5.104, 14.146], [2.097, 2.369, 23.924], [5.601, 3.74, 22.448], [6.498, 6.383, 16.272], [0.667, 8.385, 18.02], [3.852, 6.324, 23.551], [0.08, 1.974, 15.316], [2.1, 3.739, 22.451], [2.029, 4.635, 18.595], [9.1, 8.99, 22.451], [5.834, 1.503, 19.006], [5.603, 5.178, 23.975], [7.292, 6.725, 19.931], [9.288, 4.627, 17.958], [7.349, 7.578, 21.967], [0.352, 6.325, 23.551], [0.348, 7.577, 21.967], [9.1, 7.62, 23.924], [5.571, 8.731, 20.381], [0.292, 7.382, 19.691], [5.602, 10.429, 23.974], [1.819, 9.972, 18.447], [2.095, 8.864, 20.28], [9.115, 3.71, 20.317], [7.395, 7.886, 18.366], [2.098, 7.619, 23.926], [8.66, 1.287, 20.038], [2.1, 8.989, 22.452], [7.352, 6.325, 23.55], [3.845, 7.577, 21.968], [7.819, 9.289, 14.726], [0.351, 1.076, 23.549], [0.35, 10.103, 22.161], [10.493, 2.185, 19.904], [7.226, 4.871, 18.618], [3.238, 0.982, 18.759], [0.402, 3.398, 18.333], [0.347, 2.327, 21.965], [8.316, 2.722, 17.761], [2.25, 6.265, 19.829], [9.849, 3.756, 14.315], [5.48, 5.237, 17.487], [9.1, 10.428, 23.974], [3.844, 2.327, 21.965], [7.356, 2.83, 19.61], [0.352, 4.854, 22.162], [2.101, 10.428, 23.975], [2.667, 2.35, 16.127], [5.598, 2.37, 23.92], [2.105, 3.306, 20.26], [4.057, 2.46, 19.808], [2.103, 5.177, 23.976], [3.851, 1.076, 23.549], [9.098, 2.37, 23.92], [3.851, 4.853, 22.161], [5.598, 7.62, 23.923], [9.101, 3.741, 22.449], [9.587, 4.86, 16.003], [7.351, 1.076, 23.547], [3.85, 10.103, 22.161], [9.166, 8.646, 20.359], [0.339, 0.576, 18.91], [5.6, 8.991, 22.45], [3.862, 7.584, 19.861], [7.346, 2.329, 21.964], [5.644, 3.598, 20.437], [7.066, 8.233, 16.42], [9.102, 5.179, 23.974], [9.163, 6.132, 19.601], [7.352, 4.856, 22.159], [0.499, 5.901, 18.05], [2.745, 9.675, 10.838], [3.972, 7.632, 11.883], [3.96, 6.719, 17.294], [5.586, 3.868, 16.012], [3.166, 3.908, 14.429], [4.223, 8.043, 17.117], [0.895, 6.812, 15.84], [2.299, 4.679, 16.508], [2.748, 3.691, 15.722], [7.413, 10.021, 19.487], [3.724, 8.865, 18.14], [8.695, 8.236, 14.563], [5.333, 6.246, 19.497], [3.962, 3.915, 18.401], [4.743, 0.658, 16.863], [9.135, 7.728, 15.752], [8.312, 1.088, 15.912], [2.676, 5.346, 12.266], [2.188, 7.441, 13.944], [5.013, 8.678, 16.209]]}, "structure_after_r2SCAN": {"cell_angstrom": [10.5, 10.5, 29.0], "elements": "Si O O Si Si O O O O Si O O O Si O Si O Si O O O O Si O Si Si Si Si O O Si O O O Si Si Si Si O O O O Si O O O Si O O O O O O O O Si O O O O O O O O O Si O Si O Si O Si O O O Hf O O Hf O Hf Hf Hf O O Hf Hf O Hf O O O Hf O Hf O O O O O Hf Hf O O Hf O Hf O O O O O O Hf Hf O O Hf O O O O O Hf O Hf O O O Hf O Hf O O O Hf Hf O O Hf O O O O B O O O O B La O B La O B O O La O La O O O", "tags": "01111010111010101101110001110011001101001000010100111111110111100010000121221121212121122221121111212221221111211112212212112222221221121211212111111111111111111111", "positions_angstrom": [[6.169, 8.598, 8.405], [2.075, 0.803, 13.919], [9.654, 3.07, 9.827], [9.497, 0.589, 11.391], [6.258, 3.096, 14.6], [3.147, 6.063, 6.646], [1.43, 7.46, 11.328], [7.966, 6.501, 5.903], [5.515, 8.002, 9.772], [8.205, 8.312, 12.051], [1.731, 10.442, 16.326], [3.481, 0.656, 8.066], [6.016, 1.506, 14.922], [1.668, 5.991, 7.336], [6.585, 8.39, 12.13], [1.436, 3.488, 6.037], [0.587, 0.735, 11.647], [2.012, 4.3, 13.217], [7.749, 8.847, 8.597], [7.909, 3.113, 14.61], [4.942, 1.301, 10.066], [2.889, 10.349, 11.782], [9.06, 3.06, 6.383], [9.16, 4.525, 7.027], [2.323, 1.757, 8.254], [8.811, 3.352, 11.234], [6.029, 4.349, 11.64], [1.389, 7.843, 9.776], [2.502, 4.258, 5.024], [5.231, 5.897, 5.246], [8.981, 7.985, 9.214], [7.306, 3.761, 10.837], [0.892, 1.212, 8.775], [1.892, 6.64, 8.816], [5.513, 7.465, 11.321], [1.547, 1.228, 15.386], [6.396, 6.218, 6.39], [1.874, 1.394, 12.43], [6.425, 4.864, 7.327], [9.197, 1.808, 7.416], [8.933, 7.574, 13.308], [5.918, 7.503, 7.246], [6.14, 3.351, 6.75], [2.119, 2.193, 6.701], [5.834, 2.175, 7.82], [2.928, 2.853, 9.272], [3.899, 4.96, 5.674], [3.14, 2.228, 11.81], [10.445, 3.09, 5.442], [4.702, 3.563, 6.001], [2.555, 9.045, 9.656], [1.128, 2.945, 12.828], [9.33, 4.372, 12.343], [8.788, 1.897, 12.036], [6.036, 5.959, 11.567], [3.97, 2.562, 10.493], [4.783, 3.901, 10.726], [9.158, 0.56, 9.795], [7.493, 2.953, 5.868], [6.948, 10.152, 17.033], [8.58, 7.503, 10.698], [0.011, 8.574, 9.341], [5.879, 3.748, 13.143], [9.209, 6.753, 8.234], [0.376, 6.528, 6.416], [5.028, 0.92, 8.484], [8.869, 9.78, 12.028], [9.854, 1.72, 8.899], [5.696, 10.062, 7.984], [9.309, 6.097, 6.786], [1.32, 4.409, 7.397], [2.582, 6.965, 12.425], [7.311, 9.934, 22.017], [0.838, 5.061, 14.035], [2.057, 2.198, 23.783], [5.561, 3.57, 22.308], [6.492, 6.296, 16.138], [0.666, 8.273, 17.878], [3.813, 6.153, 23.41], [0.068, 1.939, 15.197], [2.061, 3.568, 22.31], [1.998, 4.507, 18.458], [9.06, 8.82, 22.31], [5.798, 1.402, 18.845], [5.564, 5.008, 23.834], [7.247, 6.614, 19.789], [9.254, 4.544, 17.826], [7.309, 7.408, 21.826], [0.313, 6.155, 23.41], [0.308, 7.407, 21.826], [9.061, 7.45, 23.784], [5.539, 8.58, 20.245], [0.261, 7.264, 19.547], [5.562, 10.258, 23.833], [1.81, 9.868, 18.326], [2.059, 8.731, 20.138], [9.072, 3.591, 20.168], [7.338, 7.786, 18.226], [2.058, 7.448, 23.786], [8.617, 1.193, 19.812], [2.06, 8.819, 22.312], [7.312, 6.155, 23.41], [3.806, 7.407, 21.827], [7.836, 9.257, 14.626], [0.311, 0.906, 23.408], [0.311, 9.933, 22.02], [10.468, 2.085, 19.76], [7.182, 4.774, 18.48], [3.226, 0.865, 18.611], [0.361, 3.283, 18.177], [0.307, 2.156, 21.824], [8.267, 2.66, 17.579], [2.236, 6.135, 19.683], [9.813, 3.726, 14.202], [5.441, 5.162, 17.333], [9.061, 10.258, 23.834], [3.804, 2.156, 21.824], [7.31, 2.737, 19.437], [0.312, 4.684, 22.021], [2.062, 10.257, 23.834], [2.656, 2.292, 16.013], [5.558, 2.2, 23.779], [2.064, 3.17, 20.116], [4.028, 2.347, 19.665], [2.064, 5.007, 23.835], [3.811, 0.906, 23.408], [9.058, 2.2, 23.78], [3.811, 4.683, 22.02], [5.558, 7.449, 23.782], [9.061, 3.57, 22.308], [9.568, 4.822, 15.88], [7.312, 0.906, 23.407], [3.81, 9.932, 22.02], [9.112, 8.504, 20.213], [0.344, 0.437, 18.861], [5.56, 8.82, 22.309], [3.826, 7.46, 19.72], [7.306, 2.159, 21.823], [5.607, 3.477, 20.298], [7.03, 8.155, 16.296], [9.062, 5.008, 23.834], [9.118, 6.024, 19.447], [7.312, 4.685, 22.018], [0.47, 5.788, 17.946], [2.783, 9.674, 10.757], [3.992, 7.603, 11.847], [3.926, 6.634, 17.113], [5.522, 3.793, 15.866], [3.133, 3.844, 14.296], [4.198, 7.957, 16.965], [0.885, 6.739, 15.752], [2.282, 4.612, 16.382], [2.736, 3.628, 15.592], [7.354, 9.911, 19.374], [3.701, 8.766, 17.994], [8.716, 8.207, 14.506], [5.285, 6.131, 19.335], [3.932, 3.799, 18.262], [4.719, 0.564, 16.709], [9.13, 7.704, 15.7], [8.29, 1.035, 15.803], [2.653, 5.328, 12.16], [2.233, 7.381, 13.906], [4.981, 8.6, 16.055]]}, "run_times": ["melt and quench of 2 cells with the learned potential PET-MAD, 64 runs (164 atoms): 2,577 to 6,967 s each on 4 vCPUs (AMD EPYC, Intel Xeon).", "r²SCAN relaxation, 128 runs (164 atoms): 108 to 1,309 s each on 16 vCPUs (AMD EPYC, Intel Xeon).", "HSE06 single point, 4 runs (164 atoms): 462 to 639 s each on 16 vCPUs (AMD EPYC)."]}